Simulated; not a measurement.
{"formula": "Mo3Fe2N", "space_group": "P4_132", "property": "electric field gradients and quadrupole couplings", "method": {"name": "r²SCAN", "program": "dft", "known_error": "In our tests on 74 crystals, none a known magnet or with a U, 83 quadrupole couplings lay typically 10% from the measured ones, but small ones can be far off, and in four salts with nearly degenerate d orbitals Fe's Mössbauer splittings were mostly 1.6 to 3 times too large."}, "notes": ["The gradients are for atoms at rest. Vzz is the tensor's principal value of largest size. A coupling is the size of eQVzz/h, for the isotope's tabulated quadrupole moment Q (Stone, IAEA, INDC(NDS)-0833, 2021).", "The gradients are those of the magnetic state, whose order, uneven filling of the orbitals or slight distortion can give a site a gradient or an asymmetry that the structure's symmetry forbids. Where it makes a site's atoms differ, the largest is given. An NQR line leaves out the hyperfine field of that order, which would split it.", "The remaining notes are on the crystal's structure and ground state.", "r²SCAN can give a metal moments that are too large, or that the real one lacks, and can choose the wrong order.", "r²SCAN puts the magnetic metals Cr, Fe and Co too low in energy beside many of their compounds, so this crystal's energy above the hull may be too high."], "caution": "Some of these results are doubtful; see the notes after them.", "structure": {"cell": {"a": 6.699}, "sites": [["Mo", "12d", 0.125, 0.2031, 0.4531], ["Fe", "8c", 0.0694, 0.0694, 0.0694], ["N", "4a", 0.375, 0.375, 0.375]], "relaxed_in": "r²SCAN", "starting_structure": "a calculated one from the Alexandria database"}, "values": {"sites": {"Mo": {"Vzz_1e21_V_per_m2": 8.15, "asymmetry": 0.16, "isotope": "95Mo", "quadrupole_coupling_size_MHz": 4.33, "highest_NQR_line_MHz": 1.29}, "Fe": {"Vzz_1e21_V_per_m2": 1.84, "asymmetry": 0.0}, "N": {"Vzz_1e21_V_per_m2": -0.04}}}, "ground_state": {"method": "r²SCAN", "program": "dft", "energy_above_hull_meV_per_atom": 53, "magnetic_order": "ferromagnetic"}, "notes_on_the_results": {"notes": ["Among the atoms of N, Vzz lies along 4 different directions.", "By Löwdin's projections, N's p orbital along the axis of Vzz holds 1.38 electrons, and the two across it 1.38 each on average. These counts move charge from anions to cations, so they compare only between sites with like neighbours, and to about 0.03 electron. In our tests an imbalance of under 0.2 electron followed the gradient poorly.", "At Mo and Fe, a coarser mesh of k-points may change the gradient by up to a quarter, or by 0.04 × 10²¹ V/m² where it is small.", "At N the asymmetry comes out as 0.00, with Vzz along ⟨111⟩, and 14N's coupling and highest NQR line as 0.02 and 0.015 MHz. Only Vzz is given as a value, and it shows only that the gradient is near zero, since in a metal so small a one may be mostly the k-mesh's noise."]}, "run_times": {"this_property": ["r²SCAN single point with electric field gradients, 2 runs (24 atoms, spin-polarised): 74 s (686 k-points) and 1.8 min (500 k-points) on 16 vCPUs.", "r²SCAN single point (24 atoms, 500 k-points, spin-polarised): 3.1 min on 16 vCPUs (Intel Xeon).", "Together these used 99 vCPU-minutes."]}}